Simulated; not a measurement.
{"formula": "Cu2ZrTe3", "space_group": "C2/m", "property": "point defect", "of": {"defect": "I on Te's site", "site": ["Te", "4i", 0.4154, 0, 0.6372]}, "method": {"name": "HSE06 supercell at one k-point, with the atoms held where r²SCAN+rVV10 left them after a search in PBEsol, and corrected for its size", "program": "VASP 6.6.1, with our DFT code for the band gap and the permittivities, and pydefect 0.10.1 for the correction", "known_error": "Twenty donors' levels were 0.13 eV from measured ones on average, but the eight deeper than 0.1 eV were 0.3 off and the worst 1.2; those tests had no host whose gap r²SCAN closes."}, "notes": ["A shallow level's depth isn't the hybrid's own, since the model takes its mass and permittivity from the study in r²SCAN.", "The remaining notes are on the crystal's structure and ground state.", "r²SCAN+rVV10 puts Cu's and Ag's filled d levels too high, so such a compound's gap is typically 0.6 to 1.1 eV too narrow, and can close."], "caution": "Some of these results are doubtful; see the notes after them.", "structure": {"cell": {"a": 20.375, "b": 4.062, "c": 7.289, "beta": 98.83}, "sites": [["Cu", "4i", 0.0487, 0, 0.1482], ["Cu", "4i", 0.2857, 0, 0.576], ["Zr", "4i", 0.3539, 0, 0.9493], ["Te", "4i", 0.079, 0, 0.8171], ["Te", "4i", 0.2499, 0, 0.2204], ["Te", "4i", 0.4154, 0, 0.6372]], "relaxed_in": "r²SCAN+rVV10", "starting_structure": "a calculated one from the Materials Project"}, "values": {"host_band_gap_eV": 0.3, "stable_charges": [1, 0], "transition_levels": [{"charges": "+1/0", "above_valence_band_eV": 0.24, "below_conduction_band_eV": 0.06, "kind": "shallow donor"}]}, "ground_state": {"method": "r²SCAN+rVV10", "program": "our DFT code", "energy_above_hull_meV_per_atom": 0, "magnetic_order": "none"}, "notes_on_the_results": {"notes": ["Charges from +1 to −1 were calculated, in a supercell of 48 atoms whose images lie 10.9 Å apart. There, at one mean-value k-point, away from Γ, VASP relaxed twelve defect structures with PBEsol, and then, with r²SCAN+rVV10, the best at each charge that the defect held. A relaxation stops, often at its first step in the second functional, once it is predicted to gain under 4 meV more in the first or 8 meV in the second, and that gain is counted. One that runs out of steps may have up to 50 meV left. The size correction (after Kumagai and Oba) uses a static permittivity of 11 to 21 by axis, from our DFT code's perturbation theory with r²SCAN. That functional gives this crystal next to no gap, so the permittivity is a rough one, from a coarse k-mesh that avoids the points of high symmetry, and with the response to a field in HSE06. Of three sites it is on the one that is lowest at a charge of +1, by 0.03 and 0.41 eV in PBEsol. Its other charges were started only there, and on another site its levels may differ.", "VASP then ran HSE06 on two of the defect's structures and on the perfect cell, with the atoms held. Those are the states that were stable in r²SCAN or might become so, and the hybrid hasn't tested any other charge. The valence-band top is the perfect cell's highest level, moved by r²SCAN's step from its k-point to the true top, and the gap of 0.3 eV is HSE06's by our DFT code. Spin–orbit coupling is left out, and may narrow that gap by up to a few tenths of an eV.", "As the Fermi level rises through the gap, the defect's charge goes from +1 to 0. (+1/0) is shallow: no deeper state of its electron was found, and a hydrogen-like model with a calculated band mass of 0.94 free-electron masses binds it by roughly 0.06 eV. No negative state was found to be stable in the gap.", "Counting from the valence-band top, the study from r²SCAN+rVV10's energies, in the same gap, has (+1/0) shallow, about 0.06 eV from the conduction-band bottom by a hydrogen-like model.", "At a charge of +1, it has 3 Cu at 2.67 to 2.73 Å and 1 Zr at 2.83 Å, where Te had 3 Cu at 2.60 Å and 1 Zr at 2.76 Å.", "At a charge of −1 the extra electrons spread widely from each of the search's usual starting structures that settled in PBEsol, whose conduction band lies too low. A DX centre isn't ruled out.", "With so narrow a gap in r²SCAN the bands are far from parabolic, so the band mass is rough, and so is a shallow level's depth. Only the nearest neighbours are listed, so longer bonds may be left out.", "In r²SCAN+rVV10 the crystal's bands meet or nearly do, so its step to the valence-band top is rough."]}, "run_times": {"this_property": ["Our DFT code, r²SCAN single point (12 atoms, 36 k-points): 10 s on 4 vCPUs (AMD EPYC).", "Our DFT code, r²SCAN single point (12 atoms, 360 k-points): 16 s on 16 vCPUs (AMD EPYC).", "Our DFT code, r²SCAN single point with band energies, 3 runs (12 atoms, 160 k-points): from 10 s (bands at 21 k-points) to 22 s (bands at 233 k-points) on 16 vCPUs (AMD EPYC), summing to 43 s.", "Our DFT code, r²SCAN single point with band energies (12 atoms, 80 k-points, bands at 4 k-points): 20 s on 4 vCPUs (AMD EPYC).", "Our DFT code, HSE06 single point with band energies, 4 runs (12 atoms, 64 k-points): from 6.2 min (bands at 3 k-points) to 8.2 min (bands at 11 k-points) on 16 vCPUs (AMD EPYC), summing to 30 min.", "Our DFT code, HSE06 single point (12 atoms, 64 k-points): 3.6 min on 16 vCPUs (AMD EPYC).", "Our DFT code, r²SCAN DFPT permittivity and Born charges with their ground state, stopped by an error (12 atoms, 36 k-points): 4.5 min on 16 vCPUs (AMD EPYC).", "Our DFT code, HSE06 DFPT permittivity and Born charges with their ground state (12 atoms, 36 k-points): 46 min on 32 vCPUs (AMD EPYC).", "Our DFT code, r²SCAN DFPT Γ-point phonons with their ground state (12 atoms, 36 k-points): 19 min on 16 vCPUs (AMD EPYC).", "pydefect, finite-size charge corrections, 13 runs: 2 to 4 s each on 4 vCPUs (AMD EPYC), summing to 31 s.", "Its runs, timed or not, include those on the perfect crystal, and the semilocal search for the defect's structures."]}}